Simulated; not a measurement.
{"formula": "AgGaO2", "space_group": "R-3m", "property": "barrier to an ion's migration", "of": {"ion": "Ag", "charge": 1, "mechanism": "interstitial", "path": "the easiest"}, "method": {"name": "HSE06 in a supercell, on paths from nudged elastic bands in the learned potential PET-MAD", "program": "The DFT code, with UPET 0.3.1 and ASE 3.30 for the paths", "known_error": "In our tests on 21 barriers of charged defects in insulators, nearly all of them vacancies, HSE06 missed the measured one by 0.16 eV on average and was too low in 17, where r²SCAN missed by 0.13 eV."}, "notes": ["The barrier is the least energy, above the lowest form of one isolated interstitial, at which the hops that were found join into an endless path. The energy to make the interstitial, its binding to other defects, and zero-point motion are left out.", "The supercell has 64 atoms and repeats every 9.3 Å, with the crystal's lattice held. The interstitial is made by adding Ag⁺, against a uniform background charge, so no polaron goes with it. The lattice is r²SCAN's, and HSE06's own could give another barrier. The potential has no notion of charge, so its own energies may be those of another charge.", "HSE06 samples the supercell's whole zone with one special k-point.", "Fixed settings of the search for hops, unless a run says otherwise: BFGS relaxes the defect's forms to 0.015 eV/Å or for 150 steps, whichever comes first. A band starts with 5 to 9 images between its ends, and has springs of 1 eV/Å² and the improved tangent. FIRE moves it to 0.3 eV/Å or for 25 steps, and then, with its top image climbing and looser limits for the others, to 0.04 eV/Å or for 80 steps. A band that passes a resting place is split there. A top image that hasn't settled is then moved on its own, by BFGS. A hop is given up if its ends relax to other places, if over 0.12 eV/Å is left on its top image, or if an atom jumps over 2.2 Å between images. In a larger cell BFGS relaxes each form and saddle to 0.01 eV/Å or for 110 steps, with a saddle kept from moving along its band. Any band still running 120 minutes into the search is stopped, and so is any relaxation at 180 minutes.", "Fixed settings of DFT's correction of a hop: it takes up to 10 quasi-Newton steps, which start from the potential's force constants and move no atom over 0.2 Å. They end once the next is predicted to change the energy by under 0.02 eV, or 0.06 after the last that is allowed, and that change is added. A saddle whose first forces reach 0.15 eV/Å (rms) is also tested by a step off it, if any step is left. HSE06 takes its own such steps after the semilocal functional's, from that one's geometry and force constants wherever it has settled the cell.", "The remaining notes are on the crystal's structure and ground state.", "r²SCAN puts Cu's and Ag's filled d levels too high, so such a compound's gap is typically 0.8 to 1.5 eV too narrow, and can close."], "caution": "Some of these results are doubtful; see the notes after them.", "structure": {"cell": {"a": 2.984, "c": 18.626}, "sites": [["Ag", "3a", 0, 0, 0], ["Ga", "3b", 0, 0, 0.5], ["O", "6c", 0, 0, 0.1128]], "relaxed_in": "r²SCAN", "starting_structure": "a calculated one from the Open Quantum Materials Database"}, "values": {"barrier_eV": 0.06, "path_crosses_the_crystal": "in the ab plane", "hops_calculated_in_DFT": [{"between": "form A and form A", "atoms_move_by_Å": [1.83, 1.83], "saddle_above_the_lowest_form_eV": 0.06}], "energy_above_the_lowest_form_eV": {"form A": 0.0, "form B": 0.15}, "neighbours_of_the_ion_that_moves_farthest": {"at_the_limiting_saddle": "1 O at 2.12 Å, 3 more O at 2.64 to 2.87 Å and 3 Ga at 3.11 to 3.52 Å", "nearest_other_atom_there": "Ag at 2.46 Å", "nearest_O_there_had_they_not_moved": "2.00 Å"}, "by_the_learned_potential_alone": {"barrier_without_size_correction_eV": 0.14, "energies_along_the_limiting_hop_without_size_correction_eV": [0.0, 0.04, 0.11, 0.14, 0.11, 0.04, 0.01], "limiting_hop_bows_by_Å": 0.1}}, "ground_state": {"method": "r²SCAN", "program": "dft", "energy_above_hull_meV_per_atom": 0, "magnetic_order": "none"}, "notes_on_the_results": {"notes": ["The potential's own values, the hops' lengths and the neighbours at the saddle come from structures that the learned potential PET-MAD relaxed and DFT didn't. The potential was trained on r²SCAN, and has no notion of charge.", "As the potential relaxes it in this supercell, without DFT, the interstitial can rest in several forms. Form A is at (0.67, 0.33, 0.03), with 3 O at 2.31 Å and 3 Ga at 3.07 Å. Form B, which is 0.15 eV higher, is at (0.33, 0.67, 0.03), with 3 O at 2.37 Å and 1 Ga at 2.72 Å.", "For the interstitial and the saddle, DFT's energy is that of a structure which the potential relaxed and DFT didn't, since DFT's forces on it were already small.", "The barrier isn't corrected for the strain between the defect and its periodic copies, which is often worth 0.1 eV. The potential's correction, from a cell of 256 atoms (15.1 Å), wasn't applied, since it would cancel over half of the barrier: it is −0.31 eV, on structures that the potential relaxed and DFT didn't.", "For comparison, r²SCAN by the DFT code puts the limiting saddle 0.06 eV above the same form of the interstitial, in the same supercell, where HSE06 has 0.06. The semilocal functional's forces were already small for the interstitial and the saddle, which it left as the potential had relaxed them.", "On the interstitial and the saddle as the potential had relaxed them, HSE06 found forces of 0.07 and 0.07 eV/Å (rms), so small that the gain from relaxing was only estimated.", "The saddle that limits the potential's easiest path in the larger cell lies there at 0.03 eV, against 0.14 eV in the supercell, so the cell's size may matter more than usual.", "In the supercell the potential has 0.14 eV for the saddle that limits its own easiest path, and on the same structures, with no atom moved, a second potential, PET-OMat, has 0.07 eV.", "The search follows a limited number of forms and hops, and can miss a lower path. Of 40 candidate hops, 28 were followed to a saddle, and 23 of those proved to be several hops in a row."]}, "run_times": {"this_property": ["HSE06 single point, 5 runs: from 5 s (4 atoms, 100 k-points) to 2.1 min (65 atoms, 1 k-point, charged cell) on 16 vCPUs (AMD EPYC), summing to 8.1 min.", "r²SCAN single point, 4 runs: from 2 s (4 atoms, 100 k-points) to 30 s (65 atoms, 1 k-point, charged cell) on 4 vCPUs (AMD EPYC), summing to 89 s.", "The learned potential PET-MAD, relaxations and nudged elastic bands for an interstitial's hops (65 atoms, at least 28 paths, minima and saddles relaxed again with 257 atoms): 79 min on 16 vCPUs (Intel Xeon).", "The learned potential PET-MAD, finite-difference Hessian to precondition DFT's steps, 3 runs (65 atoms): 36 to 49 s each on 4 vCPUs, summing to 2.0 min.", "Together these used 24 vCPU-hours."]}}